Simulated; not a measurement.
{"formula": "SrPuGe", "space_group": "P4/nmm", "property": "optical response and colour of a metal", "method": {"name": "r²SCAN", "program": "dft", "known_error": "In our tests on 21 metals, its reflectance near 633 nm missed the measured one by 4 percentage points in the median, but by 19 to 28 in copper, TiN and AuAl₂, and in an earlier test by 38 in VN."}, "notes": ["The spectrum is that of independent particles, without local fields or spin–orbit coupling. The free electrons' damping isn't calculated, but taken as 0.1 eV. The transitions between bands are smeared by 0.1 eV, and their lifetimes, which would smooth peaks and dips, are left out.", "A reflectance is a flat surface's at normal incidence, and the colour is that of its mirror reflection in daylight. They and ε are means over polarisations. The film is free-standing and has that mean ε, and the sunlight is AM1.5G. The sphere is far smaller than the wavelength, and a value for a range is a mean over photon energy. The dip is the lowest clear local minimum from 390 to 750 nm, and its place is only rough.", "These are the figures of the magnetic order that is given, and can change much with that order. The plasma energy and colour can be far off if the moments are false. Correlation, which makes the electrons of a narrow f band heavier, is left out, so the real plasma energies are probably lower. r²SCAN misplaces the f levels of Pu, so the transitions from or to them are unreliable.", "The lowest plasmon is taken as the first energy at which ε₁ rises through zero with an ε₂ under 2, or under 5 if that zero is sharp. The strongest peak of energy loss can lie far higher. Over 8 eV ε₁ often grazes zero, so the plasmon can be many eV wide, and another zero could have counted. Its energy hasn't been tested against measurement.", "The remaining notes are on the crystal's structure and ground state.", "A partly filled 5f shell has several states in r²SCAN, and a calculation can end in one that is up to 0.1 eV per atom above the lowest, with another gap and another ranking of the magnetic orders. In our tests, r²SCAN's volumes for metals with moments on plutonium ran from 6% too small to 10% too large.", "The ground state's moments on plutonium are the spins alone, without the orbital moments that spin–orbit coupling brings. The real moments on plutonium, and their order, may be quite different, and in many such metals they vanish.", "DFT can miss strong correlation in the 5f bands of plutonium, so the real states at the Fermi level may be quite different.", "r²SCAN can give a metal moments that are too large, or that the real one lacks, and can choose the wrong order."], "structure": {"origin_choice": 2, "cell": {"a": 4.614, "c": 8.283}, "sites": [["Sr", "2c", 0.25, 0.25, 0.3582], ["Pu", "2a", 0.75, 0.25, 0], ["Ge", "2c", 0.25, 0.25, 0.7555]], "relaxed_in": "r²SCAN", "starting_structure": "a calculated one from the Alexandria database"}, "values": {"unscreened_plasma_energy_of_free_electrons_eV": 1.78, "least_unscreened_plasma_energy_over_polarisations_eV": 1.0, "polarisation_of_plasmon_and_onset": "across c", "lowest_plasmon_eV": 12.41, "interband_onset_eV": null, "reflectance_percent": {"450 nm": 45, "550 nm": 42, "633 nm": 36, "650 nm": 35}, "permittivity_at_633_nm": {"ε1": 10, "ε2": 9.4}, "dip_in_reflectance": {"wavelength_nm": 690, "reflectance_percent": 33}, "interband_ε2": {"0.5 eV": 22, "0.75 eV": 20, "1 eV": 14, "1.25 eV": 11, "1.5 eV": 11, "2 eV": 9.9, "3 eV": 12, "5 eV": 5.8}, "colour_CIELAB": {"L*": 70, "a*": -3, "b*": -4, "C*": 5}, "sunlight_absorbed_by_an_opaque_piece_percent": 57, "daylight_through_a_10_nm_film_percent": 31, "width_of_hyperbolic_range_eV": 0.0, "absorption_of_a_small_sphere_in_water_um2_per_um3": {"400 to 700 nm": 13, "700 to 1350 nm": 7.9}, "mean_interband_ε2_from_800_to_2500_nm": 15}, "ground_state": {"method": "r²SCAN", "program": "dft", "energy_above_hull_meV_per_atom": 28, "magnetic_order": "ferromagnetic"}, "notes_on_the_results": {"notes": ["The free electrons' plasma energy is 1.78 eV (2.1 across c and 1.0 along c). The plasmon is given for light polarised across c, where the crystal conducts best. That polarisation's ε₁ first rises through zero at 1.14 eV, but with an ε₂ of 13 that is too damped to count as a plasmon. The lowest zero that is sharp, or has little loss, is the plasmon at 12.41 eV.", "Up to 8 eV, the mean ε₂ of the transitions between bands has a local peak of 16 at 2.6 eV. For light polarised across c, the ε₂ of the transitions between bands is already over 1 at 0.3 eV, the lowest energy that is looked at, so no onset is given. A clear window, in which it stays under 1 just above the plasmon, is looked for only where the plasmon lies under 5 eV.", "At 633 nm, depending on the polarisation, it reflects 33% across c and 42% along c, a contrast of 9 points.", "Between 0.5 and 5 eV, a small sphere of it in water absorbs with its most prominent peak at 1.68 eV, where its cross-section for each volume is 10 μm² per μm³ and ε is 3.3 + 8.5i for the polarisation that absorbs most. By 5 eV that cross-section has risen further, to 81. The sphere's plasmon needs ε₁ near −3.5 and a small ε₂.", "From 0.38 eV to 1.13 eV, ε₁ is negative for one polarisation and positive for another, and that is the widest of several such stretches. But to count as hyperbolic it has to be larger in size than ε₂ in both, and no such range is 0.05 eV wide. Within that stretch it comes nearest at 0.47 eV, where ε is −25 + 37i across c and 6.4 + 8.7i along c."]}, "run_times": {"this_property": ["r²SCAN single point with independent-particle optics (6 atoms, 512 k-points, 83 empty bands, k·p interpolation between the k-points, spin-polarised): 17 min on 4 vCPUs (AMD EPYC)."]}}